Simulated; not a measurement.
{"title": "BCl₃(g) → BCl₂* + Cl*, at two neighbouring rebonded atoms at a step's foot (bare Si and bare Si) on otherwise H-covered Si(001)-2×1 with rebonded SB steps", "sort": "dissociative adsorption", "process": "epitaxy on Si from the vapour, or its doping, pretreatment or contamination", "equation": "BCl₃(g) → BCl₂* + Cl*", "surface": "H-covered Si(001)-2×1 with rebonded SB steps: a strip of the top layer, three dimers long, that repeats every eight surface spacings. The steps cross its dimer rows, and the lower terrace's first atoms are bonded to their edges. Each dangling bond bears H, except at the reacting site. The site is two neighbouring rebonded atoms at a step's foot (Si and Si), which are bare. What it costs to uncover a site isn't counted. In the equation, * marks a group on the surface.", "molecules": ["boron trichloride"], "series": [{"series": "dissociative adsorption, as the face changes (reaction: BCl₃(g) → BCl₂* + Cl*; crystal: Si; cover of the other sites: H)", "what_changes": "the face", "here": "(001)-2×1 with rebonded SB steps, at two neighbouring rebonded atoms at a step's foot (bare Si and bare Si)"}, {"series": "dissociative adsorption, as the reaction changes (crystal: Si; face: (001)-2×1 with rebonded SB steps; cover of the other sites: H; at two neighbouring rebonded atoms at a step's foot (bare Si and bare Si))", "what_changes": "the reaction", "here": "BCl₃(g) → BCl₂* + Cl*"}, {"series": "dissociative adsorption, as the site changes (reaction: BCl₃(g) → BCl₂* + Cl*; crystal: Si; face: (001)-2×1 with rebonded SB steps; cover of the other sites: H)", "what_changes": "the site", "here": "at two neighbouring rebonded atoms at a step's foot (bare Si and bare Si)"}], "method": {"slab": "The slab has 7 atomic layers, and was built at the bulk's r²SCAN+rVV10 lattice constants. Its lowest two layers are held, as is the underside's ending of H. The top's reconstruction and cover were chosen, and weren't tested against others. For this record DFT relaxed all but the 128 held atoms of the slab's 294 (Si₂₀₄H₉₀), in a periodic cell of 15.37 by 30.75 Å at 90° (4.73 nm²) that is 25 Å high.", "dft": "Plane-wave PAW DFT in our DFT code, with a cutoff of 510 eV (around which the plane waves fade out), the single k-point (0.25, 0.25), Gaussian smearing of 0.02 eV and a dipole correction. Each gas is one molecule in a box, at the same cutoff. Structures were converged on r²SCAN+rVV10's own forces, to 0.03 eV/Å unless a doubt says otherwise, by our optimiser, in which a learned potential only chooses the next point. Each energy is then a single point with a search for lower electronic states, magnetic ones included. The values in HSE06-D3(BJ), rev-vdW-DF2, RPBE and ωB97M-V are such single points on r²SCAN+rVV10's structures, and not those methods' own minima or saddles. RPBE has no dispersion term, so can put a state that dispersion binds, as it does a large adsorbed molecule, far too high. The values on a finer k-mesh are single points on the same structures.", "search": "Paths were searched with the potential PET-MAD (PET-MAD-S 1.6, learned from r²SCAN without spin), with D3(BJ) added. From 2 choices of reacting atoms it relaxed 80 poses with the bonds half made, tried to climb from 2 of them to saddles, and drove the bonds from 10 other starts, and found 10 paths, repeats included. One of the lowest paths was then tried in DFT. A lower path, or another reaction altogether, may exist. Any barrier between the gas and the path's start wasn't searched for in DFT.", "zero_point_terms": "They are harmonic, from the vibrations of 11 atoms at and around the reacting bonds, with all the others held. Each is for r²SCAN+rVV10's own states, and needn't suit a method whose value is between others."}, "known_errors": ["This sort of step missed our check against measurements. Against 3 measured activation energies of hydrides' and HCl's sticking on Si(001) and Ge(001), with zero-point terms added and the lowest of our mechanisms for each, r²SCAN+rVV10 was off by 0.33 eV on average (98% of their mean size), and too low in each. On the same structures the error was 0.26 eV (77%) in HSE06-D3(BJ), 0.21 eV (62%) in rev-vdW-DF2, 0.19 eV (57%) in RPBE. An apparent activation energy of sticking is only a rough measure of the saddle's energy from the gas.", "In 94 random steps of this kind, a second search with two to four times the tries found a path more than 0.1 eV lower, or one with no barrier, in 6, where barriers averaged 1.0 eV. Six slower ones hadn't ended, and neither search can find a mechanism that wasn't among its routes.", "On our structures, mostly of non-metals, VASP's single points repeated 133 of r²SCAN+rVV10's barriers to 0.008 eV on average (1% of their mean size), and 159 reaction energies to 0.012 eV (1%). A finer k-mesh moved such values by under 0.01 eV on average (under 1%), and by 0.17 eV at most.", "Energies are electronic ones, extrapolated to no smearing, with no zero-point, thermal or entropy terms and no spin–orbit coupling. They hold for this slab and coverage, and the slab's size wasn't varied for this case."], "reacting_bonds": {"site_and_mechanism": "BCl₂ goes to a surface Si atom and Cl to the other", "bonds_to_form": ["B295–Si24", "Cl296–Si23"], "bonds_to_break": ["B295–Cl296"]}, "outcome": "No barrier was found along this path. DFT followed it downhill to the reacted state. It starts 0.28 eV below the reactants apart, with the gas's nearest atom 3.4 Å from one of the surface's.", "values": [{"quantity": "barrier from the path's start to its end", "definition": "No saddle was found, in r²SCAN+rVV10. The other methods didn't test that.", "eV": {"r²SCAN+rVV10": 0.0}}, {"quantity": "reaction energy", "definition": "The energy of the path's end less that of the reactants apart. It's negative where the step releases energy. The product is the minimum in which this path ends, and may not be the lowest.", "eV": {"r²SCAN+rVV10": -2.62, "HSE06-D3(BJ)": -2.76, "rev-vdW-DF2": -2.61, "RPBE": -1.94, "ωB97M-V": -3.01, "r²SCAN+rVV10 on a finer k-mesh": null}, "agreement": "The slab's 4 methods with dispersion agree on the sign, and span 0.40 eV, or 15% of r²SCAN+rVV10's value. RPBE, without dispersion, has the same sign as r²SCAN+rVV10.", "zero_point_term_to_add_eV": {"r²SCAN+rVV10": 0.03}}], "notes": ["r²SCAN+rVV10 on a finer k-mesh gave no energy for the surface before the step. Its calculation crashed, or ran out of time or memory."], "states": {"about": "All of these are r²SCAN+rVV10's, unless a key names another method. An atom's number is its place in the cell, and a bonded neighbour is any atom within about 1.3 times the sum of the covalent radii, which at a saddle can be a mere contact. Energies count from the surface before the step, with any arriving gas far away. Bader's charges are left out where their basins were doubtful, and on a slab with covalent bonds between like atoms, where their signs can mislead. Löwdin's are on another scale, and are too positive by the electrons that their orbitals miss, as their mean shows. Atoms' moments are Hirshfeld's. A slab's gap and edges are those of the whole thin slab at its k-points, surface states and underside included, so they aren't the material's own. Those points omit Γ, so they can overstate even the slab's gap, and serve only to compare states. Where a molecule has no bound empty level, its LUMO is a state of its box. The dipole is the whole cell's, and is positive where its positive end is on top.", "in_order": [{"state": "the surface before the step", "is": "a minimum", "bonded_neighbours_Å": {"Si23": "Si55 2.37, Si54 2.38, Si27 2.50", "Si24": "Si55 2.37, Si56 2.38, Si28 2.50"}, "loewdin_charges_e": {"Si23": 0.04, "Si24": 0.04, "mean of all atoms": 0.04}, "moments_muB": {"cell": 0.0, "Si24": -0.59, "Si23": 0.59}, "gap_eV": {"r²SCAN+rVV10": 1.2, "HSE06-D3(BJ)": 1.56}, "band_edges_from_the_vacuum_eV": {"r²SCAN+rVV10": {"highest_filled": -5.09, "lowest_empty": -3.89}, "HSE06-D3(BJ)": {"highest_filled": -5.27, "lowest_empty": -3.71}}, "dipole_e_Å": 0.45}, {"state": "the arriving gas", "is": "a molecule of BCl₃", "lengths_Å": {"B295–Cl296": 1.74}, "bonded_neighbours_Å": {"B295": "Cl296 1.74, Cl297 1.74, Cl298 1.74", "Cl296": "B295 1.74"}, "loewdin_charges_e": {"B295": 0.2, "Cl296": 0.01, "mean of all atoms": 0.06}, "homo_lumo_gap_eV": {"r²SCAN+rVV10": 5.6, "HSE06-D3(BJ)": 6.52}}, {"state": "the path's start", "is": "no minimum, but the point from which DFT's free relaxation began, as the potential's search placed it", "energy_eV": -0.28, "lengths_Å": {"B295–Si24": 3.82, "Cl296–Si23": 3.98, "B295–Cl296": 1.74}}, {"state": "the path's end", "is": "a minimum", "energy_eV": -2.62, "lengths_Å": {"B295–Si24": 2.0, "Cl296–Si23": 2.09, "B295–Cl296": 3.69}, "bonded_neighbours_Å": {"Si23": "Cl296 2.09, Si55 2.38, Si54 2.40, Si27 2.51", "Si24": "B295 2.00, Si55 2.39, Si56 2.41, Si28 2.49", "B295": "Cl298 1.75, Cl297 1.75, Si24 2.00", "Cl296": "Si23 2.09"}, "loewdin_charges_e": {"Si23": 0.38, "Si24": 0.17, "B295": -0.01, "Cl296": -0.24, "mean of all atoms": 0.04}, "gap_eV": {"r²SCAN+rVV10": 1.42, "HSE06-D3(BJ)": 1.85}, "dipole_e_Å": 0.27}]}, "structures": {"about": "Positions in Å of the reacting groups and the atoms that hold them, with the vacuum along +z. The slab is periodic in its plane, so two bonded atoms may be printed a cell apart. The minima and saddles are r²SCAN+rVV10's.", "the path's start": "Si23 7.70 10.65 13.69; Si24 11.52 10.65 13.71; Si27 7.75 13.15 13.56; Si28 11.47 13.15 13.57; Si54 5.76 9.87 12.55; Si55 9.61 9.82 12.55; Si56 13.46 9.87 12.56; B295 11.00 9.87 17.41; Cl296 9.52 10.78 17.23; Cl297 11.01 8.16 17.12; Cl298 12.45 10.68 17.93", "the path's end": "Si23 7.72 10.64 13.70; Si24 11.50 10.68 13.74; Si27 7.75 13.15 13.57; Si28 11.47 13.16 13.56; Si54 5.76 9.87 12.56; Si55 9.62 9.85 12.50; Si56 13.44 9.88 12.56; B295 11.47 9.94 15.60; Cl296 7.78 9.94 15.67; Cl297 11.34 8.21 15.82; Cl298 11.63 10.97 17.01"}, "run_times": ["relaxations with the learned potential PET-MAD and D3(BJ) (294 atoms): 71 s on 8 vCPUs (AMD EPYC).", "r²SCAN+rVV10 relaxation in our DFT code, with the learned potential PET-MAD choosing the steps, 5 runs (294 atoms): 147 to 1,146 s each on 16 vCPUs (AMD EPYC, Intel Xeon).", "a run of our DFT code that needed more memory, 10 runs (294 to 298 atoms): 103 to 494 s each on 16 vCPUs (AMD EPYC, Intel Xeon).", "r²SCAN+rVV10 single point in our DFT code, with a search for lower electronic states, 8 runs (294 to 298 atoms): 291 to 1,160 s each on 32 vCPUs (AMD EPYC, Intel Xeon).", "search for the step's paths with the learned potential PET-MAD and D3(BJ) (298 atoms): 1,393 s on 16 vCPUs (Intel Xeon).", "r²SCAN+rVV10 relaxation of a molecule in our DFT code, with the learned potential PET-MAD choosing the steps (4 atoms): 14 s on 8 vCPUs (AMD EPYC).", "r²SCAN+rVV10 single point of a molecule in our DFT code, with a search for lower electronic states, 2 runs (4 atoms): 15 to 30 s each on 8 vCPUs (AMD EPYC, Intel Xeon).", "r²SCAN+rVV10 search for saddles and their ends in our DFT code, with the learned potential PET-MAD choosing the steps (298 atoms): 1,467 s on 32 vCPUs (AMD EPYC).", "rev-vdW-DF2 single point of a molecule in our DFT code, with a search for lower electronic states (4 atoms): 17 s on 8 vCPUs (AMD EPYC).", "RPBE single point of a molecule in our DFT code, with a search for lower electronic states (4 atoms): 9 s on 8 vCPUs (AMD EPYC).", "HSE06-D3(BJ) single point of a molecule in our DFT code, with a search for lower electronic states (4 atoms): 21 s on 8 vCPUs (AMD EPYC).", "ωB97M-V single point of a molecule in our DFT code, with a search for lower electronic states (4 atoms): 33 s on 8 vCPUs (AMD EPYC).", "rev-vdW-DF2 single point in our DFT code, with a search for lower electronic states, 2 runs (294 to 298 atoms): 111 to 193 s each on 32 vCPUs (AMD EPYC).", "RPBE single point in our DFT code, with a search for lower electronic states, 2 runs (294 to 298 atoms): 296 to 327 s each on 16 vCPUs (AMD EPYC, Intel Xeon).", "HSE06-D3(BJ) single point in our DFT code, with a search for lower electronic states, 2 runs (294 to 298 atoms): 45 to 47 s each on one H200.", "ωB97M-V single point in our DFT code, with a search for lower electronic states, 2 runs (294 to 298 atoms): 216 to 289 s each on one H200.", "a run of our DFT code that needed more memory, 2 runs (294 to 298 atoms): 473 to 992 s each on 60 vCPUs (Intel Xeon).", "a run of our DFT code that needed more memory (294 atoms): 1,695 s on 32 vCPUs (AMD EPYC).", "r²SCAN+rVV10 force constants by finite differences in our DFT code, 2 runs (294 to 298 atoms): 3,124 to 4,461 s each on 16 vCPUs (AMD EPYC).", "r²SCAN+rVV10 force constants by finite differences in our DFT code (4 atoms): 60 s on 8 vCPUs (AMD EPYC)."]}